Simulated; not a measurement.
{"formula": "LaPd10Cu2", "space_group": "Fmmm", "property": "optical response and colour of a metal", "method": {"name": "r²SCAN", "program": "dft", "known_error": "In our tests on 21 metals, its reflectance near 633 nm missed the measured one by 4 percentage points in the median, but by 19 to 28 in copper, TiN and AuAl₂, and in an earlier test by 38 in VN."}, "notes": ["The spectrum is that of independent particles, without local fields or spin–orbit coupling. The free electrons' damping isn't calculated, but taken as 0.1 eV. The transitions between bands are smeared by 0.1 eV, and their lifetimes, which would smooth peaks and dips, are left out.", "A reflectance is a flat surface's at normal incidence, and the colour is that of its mirror reflection in daylight. They and ε are means over polarisations. The film is free-standing and has that mean ε, and the sunlight is AM1.5G. The sphere is far smaller than the wavelength, and a value for a range is a mean over photon energy. The dip is the lowest clear local minimum from 390 to 750 nm, and its place is only rough.", "r²SCAN misplaces the f levels of La, so the transitions from or to them are unreliable.", "The lowest plasmon is taken as the first energy at which ε₁ rises through zero with an ε₂ under 2, or under 5 if that zero is sharp. The strongest peak of energy loss can lie far higher. Over 8 eV ε₁ often grazes zero, so the plasmon can be many eV wide, and another zero could have counted. Its energy hasn't been tested against measurement."], "values": {"unscreened_plasma_energy_of_free_electrons_eV": 3.27, "least_unscreened_plasma_energy_over_polarisations_eV": 2.85, "polarisation_of_plasmon_and_onset": "along a", "lowest_plasmon_eV": 8.23, "interband_onset_eV": null, "reflectance_percent": {"450 nm": 52, "550 nm": 55, "633 nm": 57, "650 nm": 58}, "permittivity_at_633_nm": {"ε1": -3.0, "ε2": 20}, "dip_in_reflectance": {"wavelength_nm": 460, "reflectance_percent": 52}, "interband_ε2": {"0.5 eV": 89, "0.75 eV": 57, "1 eV": 38, "1.25 eV": 30, "1.5 eV": 26, "2 eV": 20, "3 eV": 15, "5 eV": 5.7}, "plasmonic_quality_−ε1/ε2_at_633_nm": 0.15, "colour_CIELAB": {"L*": 79, "a*": 1, "b*": 3, "C*": 3}, "sunlight_absorbed_by_an_opaque_piece_percent": 39, "daylight_through_a_10_nm_film_percent": 24, "width_of_hyperbolic_range_eV": 0.0, "absorption_of_a_small_sphere_in_water_um2_per_um3": {"400 to 700 nm": 15, "700 to 1350 nm": 5.1}, "mean_interband_ε2_from_800_to_2500_nm": 44}, "structure": {"cell": {"a": 5.143, "b": 12.64, "c": 12.747}, "sites": [["La", "4a", 0, 0, 0], ["Pd", "8e", 0.25, 0.25, 0], ["Pd", "16m", 0, 0.1073, 0.3868], ["Pd", "16m", 0, 0.1702, 0.1791], ["Cu", "8d", 0.25, 0, 0.25]], "relaxed_in": "r²SCAN", "starting_structure": "a calculated one from the Alexandria database"}, "ground_state": {"method": "r²SCAN", "program": "dft", "energy_above_hull_meV_per_atom": 18, "magnetic_order": "none"}, "notes_on_the_results": {"notes": ["The free electrons' plasma energy is 3.27 eV (3.8 along a, 2.9 along b and 3.1 along c). The plasmon is given for light polarised along a, where the crystal conducts best. With the transitions between bands, the lowest plasmon lies at 8.23 eV, where that polarisation's ε₁ rises through zero and ε₂, with the free electrons' part, is 1.4.", "For light polarised along a, the ε₂ of the transitions between bands is already over 1 at 0.3 eV, the lowest energy that is looked at, so no onset is given. A clear window, in which it stays under 1 just above the plasmon, is looked for only where the plasmon lies under 5 eV.", "At 633 nm, depending on the polarisation, it reflects 55% along a, 57% along b and 60% along c, a contrast of 5 points.", "The absorption of a small sphere of it in water has no strong, clear peak between 0.5 and 5 eV, but rises to 95 μm² per μm³ by 5 eV. The sphere's plasmon needs ε₁ near −3.5 and a small ε₂."]}, "run_times": {"this_property": ["r²SCAN single point with independent-particle optics (13 atoms, 375 k-points, 241 bands, k·p interpolation between the k-points): 2.6 min on 4 vCPUs (AMD EPYC)."]}}